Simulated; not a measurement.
{"formula": "CaAu2Zn6", "space_group": "P4/mmm", "property": "Bader charges", "method": {"name": "r²SCAN, with Bader's analysis of the density", "program": "our DFT code", "known_error": "In our tests on over 100 crystals, our DFT code's and VASP's mean charges of an element differed by 0.01 e in the median, and by about 0.3 e at most, in perchlorates, where our DFT code's match a calculation with all the electrons."}, "notes": ["Sites are numbered by element in the order of the structure's list, and are given only where an element's atoms differ by 0.05 e or more.", "A Bader charge is not an oxidation state: in a salt it's usually smaller, and in an alloy it also counts how the atoms share the space.", "Our own script averages the atoms' charges, and gives any maximum of the density on a bond between two like atoms of a non-metal or metalloid to those atoms.", "Electrons between the atoms, as in an electride, count as an atom's unless the density has a maximum there.", "The values leave out spin–orbit coupling."], "values": {"mean_charges_e": {"Ca": 1.46, "Au": -1.03, "Zn": 0.1}, "charges_of_unlike_sites_e": {"Zn1": -0.12, "Zn2": 0.02, "Zn3": 0.17}, "mean_basin_volumes_Å3": {"Ca": 13.8, "Au": 26.7, "Zn": 14.7}}, "structure": {"cell": {"a": 4.017, "c": 9.639}, "sites": [["Ca", "1a", 0, 0, 0], ["Au", "2h", 0.5, 0.5, 0.1416], ["Zn", "1b", 0, 0, 0.5], ["Zn", "1d", 0.5, 0.5, 0.5], ["Zn", "4i", 0, 0.5, 0.3158]], "relaxed_in": "r²SCAN", "starting_structure": "a calculated one from the Alexandria database"}, "ground_state": {"method": "r²SCAN", "program": "our DFT code", "energy_above_hull_meV_per_atom": 62, "magnetic_order": "none"}, "run_times": {"this_property": ["Our DFT code, r²SCAN single point with Bader charges (9 atoms, 576 k-points): 31 s on 4 vCPUs (AMD EPYC)."]}}